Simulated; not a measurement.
{"formula": "Ca3Au4Al2", "space_group": "C2/m", "property": "plasma frequency and Fermi velocity", "method": {"name": "r²SCAN", "program": "The DFT code and BoltzTraP2 26.3.1", "known_error": "In our tests on 28 metals, its plasma frequencies missed the measured ones by 13% in the median and were mostly too high, most of all in the magnets Fe and FeSn, at 1.7 and 2.6 times the measured."}, "notes": ["BoltzTraP2 interpolated the bands from 6238 irreducible k-points. The sums over the Fermi surface are at 300 K, without spin–orbit coupling. The plasma frequency is Drude's, unscreened. All electrons are taken to have one mean free path λ, which isn't calculated. Correlations that make electrons heavier are left out."], "values": {"plasma_frequency_eV": 3.98, "rms_fermi_velocity_1e5_m_per_s": 5.18, "resistivity_times_mean_free_path_1e-16_ohm_m2": 18.0, "lowest_plasma_frequency_eV": 3.19, "highest_plasma_frequency_eV": 4.84, "resistivity_times_mean_free_path_along_best_axis_1e-16_ohm_m2": 12.1, "resistivity_times_mean_free_path_along_worst_axis_1e-16_ohm_m2": 26.7}, "structure": {"cell": {"a": 11.108, "b": 4.489, "c": 8.715, "beta": 113.47}, "sites": [["Ca", "2a", 0, 0, 0], ["Ca", "4i", 0.3678, 0, 0.3036], ["Au", "4i", 0.0924, 0, 0.4153], ["Au", "4i", 0.2809, 0, 0.9196], ["Al", "4i", 0.332, 0, 0.6584]], "relaxed_in": "r²SCAN", "starting_structure": "a calculated one from the Alexandria database"}, "ground_state": {"method": "r²SCAN", "program": "dft", "energy_above_hull_meV_per_atom": 6, "magnetic_order": "none"}, "notes_on_the_results": {"notes": ["The plasma frequency is 4.84 eV along b, 3.74 at 19° from c and 3.19 at 19° from the normal to the bc plane, with a root mean square of 3.98. On their own k-mesh, these sums have 0.50 states per eV and atom at the Fermi level.", "The resistivity times λ is 12.1 × 10⁻¹⁶ Ω m² along b, 21.6 at 2° from [10−1] and 26.7 at 17° from [101], with a harmonic mean of 18.0."]}, "run_times": {"this_property": ["r²SCAN single point with band energies, 14 runs (9 atoms, 240 k-points): from 11 s (bands at 124 k-points) to 32 s (bands at 1,247 k-points) on 16 vCPUs (AMD EPYC), summing to 5.7 min.", "BoltzTraP2, band interpolation and Boltzmann transport, 4 runs (9 atoms, 6 bands): from 4 s (124 irreducible k-points) to 34 s (2,186 irreducible k-points) on 4 vCPUs (AMD EPYC), summing to 55 s.", "BoltzTraP2, band interpolation and Boltzmann transport (9 atoms, 6 bands, 6,238 irreducible k-points): 2.3 min on 32 vCPUs (AMD EPYC).", "Together these used 2.8 vCPU-hours."]}}